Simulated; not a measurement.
{"material": "amorphous Zr₉₁Zn₉ oxide", "family": "optical oxide films and glasses", "design": {"base": "Zr", "second": "Zn", "second_percent": 9, "third": null, "third_percent": 0, "fourth": null, "fourth_percent": 0}, "nominal_atomic_percent": {"O": 65.64, "Zn": 3.09, "Zr": 31.27}, "method": "One cell of this glass, which learned potentials quenched from the melt and DFT then relaxed. One cell's values scatter about the glass's. Springs kept the hot anions from pairing. So fast a quench leaves more disorder than a real glass has, and the composition may really crystallise or unmix. VASP then calculated the cells in r²SCAN+rVV10 at one k-point, without spin. A cell counts as relaxed if no force is over 0.15 eV/Å. A learned potential proposes how the ions follow a strain or a field, and directions in which it slides are pinned. That can leave one cell's modulus a fifth too high. The moduli are Voigt's averages, an upper bound. Neighbours are counted within 1.32 times the cation's usual distance to its three nearest anions, and their means are over the cations. The mean bond length averages each kind of bond's median. The formation energy is from the elements' crystals and molecules, whose runs had their own cutoff and k-meshes, with no correction. The electrons' responses are plain r²SCAN's. The spectrum is of independent electrons on a finer mesh, with the empty bands raised by HSE06's shift. Tauc's line is fitted where α is 30,000 to 200,000 per cm, and no gap is given where it ends well below the cells' lowest transitions. The index is at 633 nm, from ε∞ in a finite field, with that spectrum's dispersion.", "check_against_measurements": {"summary": "Against measurements on dense films and bulk glasses of oxides and oxynitrides, this method's mean error, and its root-mean-square error in a change, were: density 1% low and 5% (45 cases); Young's modulus 18% low and 21% (29 cases); index 1% high and 3% (34 cases); dielectric constant κ 3% low and 37% (76 cases); Tauc gap 13% low and 23% (31 cases, and 1 with no value). Over amorphous materials of all sorts, they were 1% high and 2% for 50 bond lengths, and 1% high and 13% for 53 coordination numbers. No formation energy or thermal conductivity was compared.", "properties": {"density": {"bar": "met", "least_change_taken_as_resolved": "12%"}, "Young's modulus": {"bar": "missed, with an error in a change of 21% (23% among films), against a bar of 11% and 64% for predicting no change", "least_change_taken_as_resolved": "26%"}, "refractive index": {"bar": "missed, with an error in a change of 4.1% among films, against a bar of 3.5% and 19% for predicting no change", "least_change_taken_as_resolved": "7%"}, "dielectric constant κ": {"bar": "missed, with an error in a change of 37% (45% among films), against a bar of 15% and 90% for predicting no change", "least_change_taken_as_resolved": "57%"}, "Tauc gap": {"bar": "missed, with an error in a change of 23%, against a bar of 9% and 39% for predicting no change", "least_change_taken_as_resolved": "26%"}, "mean bond length": {"bar": "missed, with an error in a change of 2.7% among films, against a bar of 2% and 22% for predicting no change", "least_change_taken_as_resolved": "4%"}, "mean coordination number": {"bar": "missed, with an error in a change of 13% (15% among films), against a bar of 10% and 69% for predicting no change", "least_change_taken_as_resolved": "17%"}}}, "known_limit": "In the comparison with measurements, five of nine films with much La or Zr had a calculated κ of 1.6 to 1.8 times the measured one, though two of LaLuO₃ had a third too little. So a rise in κ that comes from adding either may not be real.", "atoms_in_the_cell": {"O": 65, "Zn": 3, "Zr": 31}, "density_g_per_cm3": 5.673, "youngs_modulus_gpa": 138.977, "mean_coordination": 6.382, "mean_bond_length_angstrom": 2.126, "formation_energy_ev_per_atom": -3.53, "static_dielectric_constant": 21.844, "refractive_index": 2.212, "tauc_gap_ev": 5.077, "bulk_modulus_gpa": 123.503, "shear_modulus_gpa": 52.946, "electronic_dielectric_constant": 4.723, "hse06_gap_between_levels_at_gamma_ev": 4.971, "failures": [], "structure_from_the_learned_potential": {"cubic_cell_side_angstrom": 10.596, "positions_angstrom": {"O": [[6.663, 3.006, 9.694], [3.41, 10.359, 10.171], [0.365, 2.433, 6.887], [1.386, 7.408, 5.302], [5.809, 3.598, 7.189], [6.909, 7.901, 5.144], [2.581, 9.129, 3.256], [0.473, 10.251, 2.285], [0.833, 5.511, 7.611], [6.678, 5.559, 0.13], [9.249, 4.193, 9.962], [1.289, 3.51, 9.242], [8.551, 0.597, 6.84], [8.933, 7.757, 1.498], [4.792, 1.147, 8.65], [5.408, 2.643, 3.751], [6.233, 6.514, 7.513], [0.698, 4.83, 4.945], [3.775, 3.434, 8.909], [5.804, 1.296, 6.088], [3.427, 9.421, 6.657], [2.562, 4.51, 0.729], [9.152, 9.375, 3.869], [6.105, 6.582, 2.91], [8.064, 7.368, 9.461], [9.624, 9.765, 9.0], [3.449, 6.513, 6.975], [3.768, 7.427, 1.409], [2.965, 1.231, 3.076], [1.439, 9.026, 0.212], [0.87, 8.48, 7.667], [6.439, 9.373, 7.199], [2.048, 6.842, 9.54], [4.954, 4.244, 1.845], [0.916, 10.046, 5.297], [3.14, 4.01, 4.115], [1.181, 6.764, 2.778], [8.859, 0.159, 0.986], [2.968, 1.654, 5.714], [9.018, 5.674, 7.166], [4.627, 10.163, 1.801], [10.508, 1.829, 4.262], [0.048, 5.468, 0.975], [7.278, 0.61, 9.374], [6.252, 9.018, 10.395], [1.072, 3.608, 2.561], [7.953, 4.505, 4.668], [6.558, 1.32, 1.355], [5.452, 4.957, 5.099], [9.319, 2.615, 1.754], [8.285, 3.281, 7.354], [4.918, 9.911, 4.439], [4.102, 7.273, 4.626], [1.457, 0.258, 8.583], [4.085, 2.126, 0.502], [6.721, 9.104, 2.705], [8.36, 5.424, 2.379], [9.944, 1.81, 9.8], [1.548, 1.478, 0.575], [4.413, 5.735, 9.57], [9.69, 6.914, 4.333], [9.259, 8.779, 6.472], [7.642, 0.769, 4.029], [2.869, 4.138, 6.503], [4.45, 8.253, 8.601]], "Zn": [[4.839, 10.559, 7.195], [7.74, 9.19, 1.0], [7.794, 9.269, 8.698]], "Zr": [[10.422, 7.048, 6.587], [6.907, 1.874, 7.729], [5.048, 7.803, 6.459], [10.124, 3.932, 8.007], [0.385, 3.419, 0.521], [0.507, 8.552, 3.76], [7.714, 9.813, 5.548], [4.793, 8.223, 2.939], [3.184, 3.171, 2.282], [7.929, 7.477, 3.333], [2.747, 5.124, 8.397], [2.112, 6.489, 0.907], [6.399, 4.618, 3.337], [5.42, 0.325, 10.483], [7.238, 4.922, 6.489], [5.103, 4.045, 10.425], [2.903, 10.385, 4.925], [2.474, 8.784, 8.87], [2.708, 5.851, 5.207], [5.817, 0.73, 3.199], [10.595, 10.524, 10.514], [10.49, 10.394, 7.199], [2.792, 1.757, 9.406], [10.351, 5.237, 3.14], [5.938, 7.109, 9.474], [8.156, 2.079, 0.128], [2.577, 10.388, 1.568], [1.296, 2.886, 5.183], [4.577, 3.078, 5.666], [8.642, 6.055, 0.284], [9.46, 0.818, 3.01]]}}, "structure_relaxed_by_dft": {"cubic_cell_side_angstrom": 10.595, "positions_angstrom": {"O": [[6.643, 2.988, 9.697], [3.409, 10.354, 10.175], [0.364, 2.43, 6.885], [1.389, 7.409, 5.305], [5.809, 3.602, 7.192], [6.9, 7.894, 5.135], [2.585, 9.122, 3.259], [0.476, 10.244, 2.28], [0.835, 5.512, 7.61], [6.676, 5.55, 0.118], [9.241, 4.187, 9.962], [1.287, 3.511, 9.246], [8.547, 0.599, 6.835], [8.93, 7.763, 1.501], [4.788, 1.147, 8.656], [5.401, 2.646, 3.755], [6.236, 6.517, 7.512], [0.689, 4.822, 4.951], [3.777, 3.425, 8.906], [5.788, 1.296, 6.091], [3.431, 9.41, 6.652], [2.575, 4.521, 0.729], [9.158, 9.374, 3.871], [6.103, 6.593, 2.896], [8.052, 7.386, 9.468], [9.638, 9.773, 8.99], [3.462, 6.499, 6.962], [3.764, 7.44, 1.4], [2.958, 1.228, 3.091], [1.438, 9.011, 0.21], [0.871, 8.482, 7.663], [6.441, 9.372, 7.197], [2.065, 6.845, 9.524], [4.954, 4.246, 1.849], [0.922, 10.042, 5.299], [3.141, 4.005, 4.117], [1.197, 6.75, 2.789], [8.865, 0.163, 0.982], [2.968, 1.646, 5.727], [9.015, 5.675, 7.182], [4.628, 10.176, 1.809], [10.513, 1.811, 4.265], [0.049, 5.471, 0.975], [7.286, 0.605, 9.376], [6.219, 9.019, 10.413], [1.082, 3.608, 2.565], [7.967, 4.547, 4.665], [6.572, 1.337, 1.369], [5.455, 4.963, 5.099], [9.33, 2.621, 1.757], [8.283, 3.28, 7.355], [4.924, 9.909, 4.448], [4.099, 7.271, 4.612], [1.459, 0.264, 8.582], [4.081, 2.118, 0.512], [6.729, 9.123, 2.718], [8.352, 5.425, 2.364], [9.952, 1.818, 9.8], [1.544, 1.476, 0.578], [4.411, 5.736, 9.555], [9.695, 6.911, 4.326], [9.254, 8.776, 6.469], [7.648, 0.78, 4.039], [2.866, 4.129, 6.5], [4.45, 8.257, 8.593]], "Zn": [[4.837, 10.551, 7.208], [7.731, 9.198, 0.998], [7.806, 9.269, 8.696]], "Zr": [[10.423, 7.047, 6.596], [6.903, 1.875, 7.728], [5.044, 7.796, 6.448], [10.118, 3.927, 8.009], [0.386, 3.41, 0.521], [0.515, 8.541, 3.757], [7.713, 9.812, 5.547], [4.796, 8.229, 2.933], [3.183, 3.165, 2.284], [7.932, 7.478, 3.34], [2.746, 5.112, 8.391], [2.1, 6.501, 0.896], [6.395, 4.631, 3.336], [5.419, 0.336, 10.493], [7.239, 4.934, 6.493], [5.095, 4.053, 10.427], [2.903, 10.381, 4.923], [2.48, 8.787, 8.862], [2.708, 5.851, 5.195], [5.824, 0.734, 3.205], [0.004, 10.52, 10.51], [10.495, 10.401, 7.187], [2.79, 1.749, 9.401], [10.344, 5.227, 3.146], [5.929, 7.116, 9.475], [8.159, 2.083, 0.123], [2.568, 10.389, 1.57], [1.3, 2.877, 5.178], [4.573, 3.079, 5.674], [8.639, 6.051, 0.286], [9.455, 0.812, 3.011]]}}, "run_times": ["melt and quench on the learned potential PET-MAD-S 1.6 (with VASP's single points, to correct its pressure), 6 runs (99 atoms): 5,848 to 8,076 s each on 4 vCPUs (AMD EPYC).", "r²SCAN+rVV10 relaxation in VASP, 6 runs (99 atoms): 771 to 1,476 s each on 16 vCPUs (AMD EPYC, Intel Xeon).", "r²SCAN response to a field in VASP, 4 runs (99 atoms): 1,077 to 1,528 s each on 16 vCPUs (AMD EPYC, Intel Xeon).", "r²SCAN+rVV10 force constants in VASP, 4 runs (99 atoms): 791 to 1,233 s each on 16 vCPUs (AMD EPYC, Intel Xeon).", "r²SCAN+rVV10 elastic constants in VASP, 6 runs (99 atoms): 1,089 to 2,012 s each on 16 vCPUs (AMD EPYC, Intel Xeon).", "HSE06 levels in VASP, 4 runs (99 atoms): 170 to 294 s each on 16 vCPUs (AMD EPYC, Intel Xeon).", "r²SCAN optical spectrum in VASP, 4 runs (99 atoms): 529 to 1,361 s each on 16 vCPUs (AMD EPYC, Intel Xeon)."]}